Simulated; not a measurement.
{"property": "adsorption energy", "adsorbate": "Hhfac", "adsorbate_name": "hexafluoroacetylacetone (enol)", "adsorbate_formula": "C5H2F6O2", "surface": "bare Cu₂O(111)", "series": ["Adsorption of the β-diketones on bare Cu₂O(111), changing the end groups", "Adsorption of Hhfac on bare oxides, changing the oxide"], "definition": "The energy of the slab with one adsorbate, less those of the relaxed clean slab and the free adsorbate, so that a negative one means binding. It has no zero-point, thermal or spin–orbit term.", "method": "Plane-wave PAW DFT, with a dipole correction and Gaussian smearing of 0.01 eV, extrapolated to none. r²SCAN+rVV10 relaxed the slabs at a cutoff of 570 eV with the Γ point. rev-vdW-DF2, RPBE-D3, HSE06-D3 and ωB97M-V are self-consistent single points on those structures, at 510 eV (570 for ωB97M-V). D3 is the dftd3 library's, with zero damping for RPBE and Becke–Johnson damping for HSE06. The free adsorbate is in a box, at Γ, relaxed from a conformer that the learned potential OrbMol chose. The DFT code's cutoffs are the middle of a smooth edge, and its single points have its search for lower electronic states. The slab's runs have no spin, and that with the adsorbate was tested for a magnetic state.", "slab": "The slab was cut from the bulk crystal, with 4 trilayers, of which the lowest 2 are held. Its back is bare and relaxed. Its cell has 32 O and 64 Cu, and one adsorbate on one side, which is 0.81 per nm².", "search": "The learned potential PET-MAD with D3 and another learned potential proposed poses from 240 starts and 48 further moves. DFT took a few steps in 13 trials, and went on to relax 6. The search was for the whole molecule, and didn't look for its reactions, whose products may lie much lower. Starts were put in contact, so a barrier may lie between the gas and a structure here.", "known_errors": "Against 25 measured energies of small molecules on bare MgO, TiO₂ and ZnO, r²SCAN+rVV10 passed our check. It missed them by 0.12 eV on average (20% of their mean), always binding too strongly, and changes between like cases by 0.08 eV (23%). The other methods' errors in the energies were 9% in rev-vdW-DF2, 17% in RPBE-D3, 24% in HSE06-D3 and 19% in ωB97M-V. None of those adsorbates had F, so this case counts as unchecked. In 76 adsorptions of molecules on silicon and, less often, its oxide and nitride, mostly weak ones, the mean differences from our values corrected to CCSD(T) were 8% (0.05 eV) for r²SCAN+rVV10, 10% for rev-vdW-DF2, 12% for ωB97M-V, 15% for RPBE-D3 and 17% for HSE06-D3. In 70 random cases, two searches that were at least as thorough as this one differed by over 0.05 eV in five (by up to 1.2 eV, or about 50%), and in a sixth only one of them found a minimum with the molecule whole. So a lower structure is missed in a few per cent or more. In 25 cases, 1.3 to 2 times the area moved the energy by 0.02 eV on average (1%), and 0.19 at most. In 27 cases on nine crystalline faces, a slab half as thick again moved it by 0.01 eV on average (1%) and 0.08 at most, but on rutile TiO₂(110) the thickness moved it by up to 0.3 eV (12%).", "notes": ["This is the stoichiometric face, whose singly bonded Cu have sunk sideways, 1.6 Å from their sites, and move easily. A face without them may be more stable, and wasn't tried.", "Relaxed again without the adsorbate, the slab ended 0.11 eV below its first form in r²SCAN+rVV10, and the energies count from that lower one. The search was then made again on the lowered slab, and its counts are of that second one."], "adsorption_energy_eV": {"r²SCAN+rVV10": -1.24, "rev-vdW-DF2": -0.79, "RPBE-D3": -0.75, "HSE06-D3": -1.31, "ωB97M-V": -1.46}, "agreement": "The 5 functionals agree on the sign. They span 0.71 eV, or 57% of r²SCAN+rVV10's value.", "lower_product_from_another_start": {"about": "So in r²SCAN+rVV10 the whole adsorbate is at best metastable. The barrier to this wasn't calculated and may be high, and other products may lie lower.", "binding": "It is split into C5HF6O2 (bonded to the surface's Cu) and H (bonded to the surface's O). Within the adsorbate 1 O–H bond opened.", "energy_from_the_same_zero_eV": {"r²SCAN+rVV10": -1.76, "rev-vdW-DF2": -1.33, "RPBE-D3": -1.31, "HSE06-D3": -1.86, "ωB97M-V": -2.17}}, "in_r²SCAN+rVV10": {"geometry": {"about": "A bond here is a distance within 0.4 Å of the sum of two covalent radii, or 0.3 Å with H.", "binding": "1 of its C is bonded to 1 Cu of the surface; 1 of its C is bonded to 1 O of the surface. Within the adsorbate 1 O–H bond opened and 1 O–H bond formed.", "bonds_to_the_surface": {"adsorbate C (which had bonds to 2 C and 1 H) to surface Cu (which had bonds to 1 O)": {"ang": [1.99], "bond_index_ICOBI": [0.39]}, "adsorbate C (which had bonds to 2 C and 1 O) to surface O (which had bonds to 3 Cu)": {"ang": [1.49], "bond_index_ICOBI": [0.82]}}, "height_of_its_lowest_C_over_the_outermost_O_ang": 1.22, "largest_move_in_the_slab_but_for_H_ang": {"Cu": 0.73}, "shortest_distance_to_its_periodic_images_ang": 5.63}, "parts_of_the_energy_eV": {"straining_the_slab": 0.78, "straining_the_adsorbate": 1.93, "between_its_periodic_images_without_the_slab": 0.0, "joining_the_two_in_those_shapes": -3.95}, "rVV10's_term_within_the_whole_eV": -0.63, "bader_charges_e": {"net_on_the_adsorbate's_atoms": -0.16, "at_its_closest_bonds_before_and_after": {"adsorbate C (which had bonds to 2 C and 1 H)": [0.01, -0.21], "surface Cu (which had bonds to 1 O)": [0.33, 0.48], "adsorbate C (which had bonds to 2 C and 1 O)": [1.0, 1.05], "surface O (which had bonds to 3 Cu)": [-1.07, -1.09]}}, "dipole_of_the_free_adsorbate_debye": 0.79, "shift_of_the_vacuum_level_on_adsorption_eV": 0.55, "other_relaxed_structures": [{"binding": "1 of its O is bonded to 1 Cu of the surface; 1 of its C is bonded to 1 O of the surface. Within the adsorbate 1 O–H bond opened and 1 O–H bond formed.", "closest_bonds": ["adsorbate O (which had bonds to 1 C and 1 H) to surface Cu (which had bonds to 1 O), 1.86 Å", "adsorbate C (which had bonds to 2 C and 1 O) to surface O (which had bonds to 3 Cu), 1.50 Å"], "energy_from_the_same_zero_eV": -1.18}, {"binding": "1 of its O is bonded to 1 Cu of the surface.", "closest_bonds": ["adsorbate O (which had bonds to 1 C) to surface Cu (which had bonds to 1 O), 1.90 Å"], "energy_from_the_same_zero_eV": -1.15}], "structure": {"about": "In Å, from the slab's nearest atom, with z along the outward normal.", "cell_ang": [[11.965, 0.0, 0.0], [-5.982, 10.362, 0.0], [0.0, 0.0, 30.0]], "adsorbate": ["O 0.59 1.36 1.75", "C -0.34 0.44 1.38", "C -1.79 0.92 1.41", "C -2.03 2.18 2.06", "O -1.21 3.09 2.22", "C -3.44 2.37 2.68", "F -3.52 1.65 3.81", "F -4.42 1.91 1.86", "F -3.70 3.64 2.96", "C -0.17 -0.82 2.26", "F -0.96 -1.83 1.84", "F 1.10 -1.27 2.22", "F -0.48 -0.55 3.53", "H -2.50 0.14 1.70", "H 0.11 2.21 1.96"], "nearest_atoms_of_the_slab": ["O 0.00 0.00 0.00", "Cu -2.51 1.44 -0.37", "Cu 0.05 1.72 -0.92", "Cu 1.42 -1.10 -0.50", "Cu -1.47 -0.87 -0.86", "Cu -4.78 3.71 -0.47", "Cu -1.68 4.14 -0.58", "O -3.31 4.55 0.10", "Cu -6.34 0.95 -0.45", "O 0.05 3.60 -0.90", "O -3.02 -1.91 -0.89", "Cu -4.70 -1.31 -0.46", "O -6.27 2.73 -0.93", "Cu -2.93 -3.68 -0.42", "O -6.23 -0.70 0.27", "Cu 1.62 4.41 -0.44", "O 2.71 -2.33 -0.91", "Cu 3.19 0.56 -0.95", "O -3.21 1.64 -2.12"]}}, "orbital_levels_from_the_vacuum_eV": {"about": "A thin slab's edges differ from a thick crystal's, and may be those of either face. An empty level within 1.2 eV of the vacuum is left out.", "r²SCAN+rVV10": {"free_adsorbate": {"highest_filled": -7.6, "lowest_empty": -3.84}, "clean_slab_on_the_mesh": {"highest_filled": -5.04, "lowest_empty": -4.18}, "with_the_adsorbate_on_the_mesh": {"highest_filled": -5.57, "lowest_empty": -4.67, "shares_of_those_on_the_adsorbate": [0.01, 0.01]}}, "HSE06": {"free_adsorbate": {"highest_filled": -8.16, "lowest_empty": -3.49}, "clean_slab_on_the_mesh": {"highest_filled": -5.63, "lowest_empty": -3.61}, "with_the_adsorbate_on_the_mesh": {"highest_filled": -6.26, "lowest_empty": -4.21, "shares_of_those_on_the_adsorbate": [0.01, 0.01]}}}, "runs_below": "They are those on the slab with its adsorbate, and any that ran out of memory. The references' had like inputs, and are left out with their warnings. The first steps were stopped after six on purpose, which the DFT code can call a failure.", "run_times": ["relaxations with a learned potential, and not DFT, 2 runs (111 atoms): 49 to 82 s each on one shared H100.", "search for poses with the learned potential PET-MAD-S 1.6.0 and D3, 2 runs (111 atoms): 1,539 to 1,575 s each on 16 vCPUs (AMD EPYC).", "r²SCAN+rVV10 first steps from several poses in the DFT code, 8 runs (111 atoms): 222 to 1,221 s each on 8 vCPUs (AMD EPYC, Intel Xeon).", "r²SCAN+rVV10 relaxation, 13 runs (111 atoms): 111 to 1,430 s each on 8 vCPUs (AMD EPYC, Intel Xeon).", "r²SCAN+rVV10 single point, 3 runs (111 atoms): 393 to 1,306 s each on 8 vCPUs (AMD EPYC, Intel Xeon).", "run in the DFT code that needed more memory, 5 runs: 202 to 1,187 s each on 8 vCPUs (AMD EPYC, Intel Xeon).", "r²SCAN+rVV10 single point, 3 runs (111 atoms): 273 to 1,060 s each on 16 vCPUs (AMD EPYC, Intel Xeon).", "rev-vdW-DF2 and RPBE single points, 2 runs (111 atoms): 60 to 70 s each on 8 vCPUs (AMD EPYC).", "HSE06 single point, 2 runs (111 atoms): 1,038 to 1,598 s each on 8 vCPUs (Intel Xeon).", "ωB97M-V single point, 2 runs (111 atoms): 2,208 to 3,969 s each on 16 vCPUs (Intel Xeon)."]}